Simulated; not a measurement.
{"formula": "Mg2In8Sn", "space_group": "P4/mmm", "property": "relaxed structure and formation energy", "method": {"name": "r²SCAN", "program": "dft", "known_error": "On alloys and other crystals with few anions or none in our tests, it missed measured formation enthalpies by 0.05 eV per atom and volumes by 1.5% on average. Its competing phases and elements may have used any of our builds. Put on one zero, their energies agreed within 0.13 meV per atom in nine of ten, but about one magnetic run in fifty ended in another state."}, "notes": ["A learned potential took the relaxation's first steps, and DFT finished it. No distortion of lower symmetry was looked for, except any that an order of spins or orbitals brings, so the crystal may be unstable against one.", "The hull is built from a list of measured and predicted phases of these elements, in the same method. Most of those were relaxed by a learned potential and then loosely by DFT, which in a few left the potential's cell as it was.", "The states at the Fermi level are averaged over about 0.1 eV.", "A label such as In1 counts that element's sites, in the structure's order.", "The formation energy is relative to hcp Mg, tetragonal In and grey Sn.", "Our list of phases has no other structure of this formula, so none was compared.", "r²SCAN puts grey tin, the reference for Sn, about 0.1 eV per atom too far below white tin, the metal (against the real difference in Mehl et al., arXiv:2010.07168). So a metal's formation energy can be about 0.1 eV too high for each Sn atom, as our fit to measured intermetallics also finds, with a wide scatter. That changes its energy above the hull only where elemental Sn is a competing phase."], "structure": {"cell": {"a": 4.577, "c": 13.537}, "sites": [["Mg", "2g", 0, 0, 0.3323], ["In", "2e", 0, 0.5, 0.5], ["In", "2h", 0.5, 0.5, 0.3271], ["In", "4i", 0, 0.5, 0.1591], ["Sn", "1a", 0, 0, 0]], "relaxed_in": "r²SCAN", "before_relaxation": {"source": "a calculated one from the Alexandria database", "space_group": "P4/mmm", "cell": {"a": 4.679, "c": 13.441}, "sites": [["Mg", "2g", 0, 0, 0.3301], ["In", "2e", 0, 0.5, 0.5], ["In", "2h", 0.5, 0.5, 0.3268], ["In", "4i", 0, 0.5, 0.1583], ["Sn", "1a", 0, 0, 0]]}}, "values": {"formation_energy_eV_per_atom": -0.026, "energy_above_hull_meV_per_atom": 60, "cohesive_energy_eV_per_atom": 2.38, "band_gap_eV": 0.0, "states_at_fermi_level_per_eV_per_atom": 0.42, "unenhanced_sommerfeld_coefficient_mJ_per_K2_per_mol_of_atoms": 0.99, "density_g_per_cm3": 6.36, "volume_Å3_per_atom": 25.79, "magnetic_order": "none", "formation_energy_with_spin_orbit_eV_per_atom": -0.027, "band_gap_with_spin_orbit_eV": 0.0, "states_at_fermi_level_with_spin_orbit_per_eV_per_atom": 0.42, "dimensions_of_bonding": 3, "is_polar": false, "nearest_neighbours_Å": {"In–Sn": 3.14, "Mg–In": 3.22, "In–In": 3.23}, "neighbours": {"Mg": "12 In (4 at 3.22, 4 at 3.24 and 4 at 3.28 Å) [cuboctahedron]", "In1": "4 Mg at 3.22 Å and 8 In (4 at 3.24 and 4 at 3.27 Å) [cuboctahedron]", "In2": "8 In (4 at 3.23 and 4 at 3.27 Å) and 4 Mg at 3.24 Å [cuboctahedron]", "In3": "2 Sn at 3.14 Å, 6 In (2 at 3.23 and 4 at 3.24 Å) and 2 Mg at 3.28 Å", "Sn": "8 In at 3.14 Å [distorted cube]"}, "lowest_mixture_of_other_formulas": [{"formula": "In", "space_group": "Cmce", "share_of_atoms": 0.727, "formation_energy_eV_per_atom": -0.019, "lies_below_the_elements_reference": true, "structure_is_by_analogy": true}, {"formula": "Mg2Sn", "space_group": "Fm-3m", "share_of_atoms": 0.273, "formation_energy_eV_per_atom": -0.26, "structure_is_from": "the Materials Project"}], "energy_above_that_mixture_meV_per_atom": 60}, "notes_on_the_results": {"notes": ["The values with spin–orbit coupling rest on a further run, with no atom moved. All the others leave it out. The coupling's change in the states at the Fermi level is only rough, above all near a band's edge, since its tetrahedra aren't corrected for the bands' curvature.", "No moments survive from a start with parallel spins."]}, "run_times": {"relaxation_and_ground_state": ["The learned potential PET-MAD, first guess at the structure, which DFT may not use (11 atoms): 10 s on 4 vCPUs (AMD EPYC).", "r²SCAN single point, 4 runs (11 atoms): from 10 s (128 k-points, light settings) to 18 s (324 k-points) on 4 vCPUs (AMD EPYC), summing to 56 s.", "r²SCAN relaxation, 2 runs (11 atoms): 8 s (128 k-points, 4 steps) and 10 s (324 k-points, 5 steps) on 16 vCPUs (AMD EPYC).", "r²SCAN single point with band energies (11 atoms, 144 k-points, bands at 102 k-points): 8 s on 16 vCPUs (AMD EPYC).", "r²SCAN single point with density of states (11 atoms, 147 k-points, 1,176-point k-mesh for the density of states): 10 s on 16 vCPUs (AMD EPYC).", "r²SCAN+SOC single point with density of states (11 atoms, 147 k-points, 1,176-point k-mesh for the density of states): 38 s on 16 vCPUs (AMD EPYC).", "Together these used 24 vCPU-minutes."]}}